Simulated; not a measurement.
{"formula": "ZnInF3", "space_group": "Cmcm", "property": "surface energy and band edges", "of": {"face": "(0 2 1)", "terminations": ["F, with InF at 0.26 Å beneath it as cut", "F, with Zn at 1.01 Å beneath it as cut"]}, "method": {"name": "r²SCAN+rVV10 on a slab, with HSE06 for the band edges that are marked so", "program": "dft", "known_error": "In our tests on ten faces, ionisation energies were on average 0.4 eV off in HSE06 and 0.8 in r²SCAN, and up to 1.1 and 1.7 too low (MgO), and seven faces' affinities 0.3 and 0.4 eV off on average, and up to 0.9 and 1.2; the surface energy is untested."}, "notes": ["Layers, chains or molecules can stay where the learned potential left them, with forces under the limit, so the outer atoms' moves are unsure.", "The cut breaks 3.3 In–F (2.44 Å) and 3.3 Zn–F (2.02 Å) bonds per nm², for the two new faces together.", "The slab's two sides differ, so its energy and stress are their means, and any pair of numbers is in the order of the terminations.", "The slab is bare and stoichiometric. A learned potential (PET-OMat) chose its cut and starting positions, from which r²SCAN+rVV10 relaxed it, with its middle held. A reconstruction may have been missed."], "caution": "The crystal's structure or ground state is in some doubt; see the notes after the results.", "values": {"mean_surface_energy_J_per_m2": 0.38, "ionisation_energy_eV": [4.88, 5.62], "electron_affinity_eV": [4.45, 5.19], "ionisation_energy_hse06_eV": [4.9, 5.71], "electron_affinity_hse06_eV": [4.29, 5.1], "mean_tensile_surface_stress_averaged_over_directions_N_per_m": -0.1, "outer_atoms_move_out_from_slab_middle_A": [{"F": -0.09}, {"F": -0.02}]}, "structure": {"cell": {"a": 3.033, "b": 12.036, "c": 7.933}, "sites": [["Zn", "4a", 0, 0, 0], ["In", "4c", 0, 0.2834, 0.25], ["F", "4c", 0, 0.9673, 0.25], ["F", "8f", 0, 0.3876, 0.514]], "relaxed_in": "r²SCAN+rVV10", "starting_structure": "a calculated one from the Alexandria database", "slab": {"atoms": 50, "thickness_A": 24.0, "surface_cell": {"a": 3.03, "b": 10.07, "gamma": 81.3}}}, "ground_state": {"method": "r²SCAN+rVV10", "program": "dft", "energy_above_hull_meV_per_atom": 62, "magnetic_order": "none"}, "notes_on_the_results": {"notes": ["The remaining notes are on the crystal's structure and ground state.", "In r²SCAN+rVV10, a gap as narrow as this crystal's is often half the real one, or less."]}, "run_times": {"this_property": ["The learned potential PET-OMat, first guess at the structure, which DFT may not use (10 atoms): 13 s on 4 vCPUs (AMD EPYC).", "The learned potential PET-OMat, screening and relaxations of candidate slabs, 3 runs (at most 128 atoms): from 2.2 min (1 face) to 11 min (14 faces) on 16 vCPUs (AMD EPYC), summing to 16 min.", "r²SCAN+rVV10 relaxation in a fixed cell, 6 runs (cell with vacuum): from 18 s (30 atoms, 24 k-points, 6 steps) to 94 s (60 atoms, 16 k-points, 6 steps) on 16 vCPUs (AMD EPYC), summing to 4.9 min.", "r²SCAN+rVV10 single point, 12 runs: from 12 s (30 atoms, 12 k-points, cell with vacuum) to 2.7 min (60 atoms, 72 k-points, cell with vacuum) on 16 vCPUs, summing to 9.4 min.", "r²SCAN+rVV10 single point, 4 runs: from 17 s to 22 s (both of those: 10 atoms, 240 k-points) on 4 vCPUs (AMD EPYC), summing to 82 s.", "r²SCAN+rVV10 single point with band energies, 3 runs (cell with vacuum): from 34 s (40 atoms, 40 k-points, bands at 28 k-points) to 3.1 min (60 atoms, 20 k-points, bands at 25 k-points) on 16 vCPUs, summing to 4.6 min.", "r²SCAN+rVV10 single point with band energies, 2 runs (10 atoms, bands at 1 k-point): 11 s (108 k-points) and 12 s (144 k-points) on 4 vCPUs (AMD EPYC).", "HSE06 single point with band energies (10 atoms, 108 k-points, bands at 4 k-points): 25 s on 16 vCPUs (AMD EPYC).", "HSE06 single point, 3 runs (cell with vacuum): from 44 s (30 atoms, 18 k-points) to 82 s (40 atoms, 6 k-points) on 16 vCPUs, summing to 3.3 min.", "Together these used 10 vCPU-hours.", "These runs were for 3 cuts of its faces together."]}}